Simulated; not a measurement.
{"formula": "Sr2GeSe4", "space_group": "P2_1", "property": "electronic permittivity and Born charges", "method": {"name": "HSE06 perturbation theory, with the ions held, on the structure from r²SCAN+rVV10", "program": "dft", "known_error": "In our tests of HSE06 on 19 crystals without moments, the electronic permittivity was typically 2% from the measured one, and at worst 35% too low."}, "notes": ["The indices and the reflectance, at normal incidence, hold well below the gap and above the vibrations, and the polarisability is by Clausius and Mossotti's relation. A single permittivity is a mean over directions, and the single index and the reflectance follow from the mean electronic permittivity. The principal indices are listed lowest first, and the birefringence is their spread.", "Tensors have x along a and y in the plane of a and b, and a Born tensor is that of the atom at its site's listed position, with a row for each direction of the field. An element's sites are numbered in the structure's order.", "The structure's stability wasn't tested in HSE06.", "The remaining notes are on the crystal's structure and ground state.", "The gap in r²SCAN+rVV10 is typically 20 to 30% too narrow, by our tests."], "caution": "Some of these results are doubtful; see the notes after them.", "structure": {"cell": {"a": 6.966, "b": 7.119, "c": 8.424, "beta": 107.99}, "sites": [["Sr", "2a", 0.2237, 0, 0.0549], ["Sr", "2a", 0.2555, 0.0113, 0.5646], ["Ge", "2a", 0.2275, 0.4688, 0.8034], ["Se", "2a", 0.0204, 0.7307, 0.2648], ["Se", "2a", 0.0243, 0.739, 0.7488], ["Se", "2a", 0.4112, 0.4251, 0.0855], ["Se", "2a", 0.4198, 0.4398, 0.6189]], "relaxed_in": "r²SCAN+rVV10", "starting_structure": "a calculated one from the Open Quantum Materials Database"}, "values": {"electronic_permittivity": 5.26, "refractive_index": 2.29, "principal_refractive_indices": [2.274, 2.293, 2.312], "birefringence": 0.038, "reflectance_below_the_gap": 0.154, "electronic_polarisability_Å3_per_formula_unit": 27.8, "electronic_permittivity_tensor": [[5.25, 0, 0.03], [0, 5.35, 0], [0.03, 0, 5.18]], "born_charges_e": [{"site": "Sr1", "mean": 2.37, "tensor": [[2.72, -0.01, -0.3], [0.05, 2.38, -0.01], [-0.01, -0.14, 2.01]]}, {"site": "Sr2", "mean": 2.76, "tensor": [[2.53, -0.12, 0.22], [0.08, 2.53, 0.1], [-0.06, 0.09, 3.23]]}, {"site": "Ge", "mean": 2.38, "tensor": [[2.39, -0.07, -0.12], [0, 2.2, -0.13], [-0.09, -0.05, 2.55]]}, {"site": "Se1", "mean": -1.77, "tensor": [[-1.7, -0.11, -0.03], [0.05, -2.03, 0.03], [0.03, -0.02, -1.56]]}, {"site": "Se2", "mean": -1.75, "tensor": [[-1.62, -0.05, -0.02], [0.03, -2.05, 0.05], [-0.06, -0.08, -1.59]]}, {"site": "Se3", "mean": -1.93, "tensor": [[-1.69, -0.18, -0.45], [-0.15, -1.5, 0.17], [-0.56, 0.11, -2.6]]}, {"site": "Se4", "mean": -2.07, "tensor": [[-2.63, -0.17, 0.7], [-0.15, -1.53, -0.14], [0.75, -0.16, -2.03]]}]}, "ground_state": {"method": "r²SCAN+rVV10", "program": "dft", "energy_above_hull_meV_per_atom": 7, "magnetic_order": "none"}, "notes_on_the_results": {"notes": ["Those differ slightly, which adds to the error of any difference between the runs, and can by itself fail a check.", "The field's k-mesh was a little too coarse. So HSE06's response is corrected by two thirds of the change that r²SCAN shows from that mesh to a converged one, since HSE06's electronic permittivity changed by about that share in our tests. Uncorrected, the mean electronic permittivity is 5.18.", "The remaining notes are on the crystal's structure and ground state.", "The crystal lies 7 meV per atom above another structure of this formula, a measured one (COD 1536638) in space group Ama2."]}, "run_times": {"this_property": ["HSE06 single point (14 atoms, 18 k-points): 43 s on 16 vCPUs (Intel Xeon).", "HSE06 DFPT permittivity and Born charges with their ground state (14 atoms, 18 k-points): 12 min on 32 vCPUs (Intel Xeon).", "r²SCAN DFPT permittivity and Born charges with their ground state (14 atoms, 18 k-points): 51 s on 16 vCPUs (AMD EPYC).", "r²SCAN DFPT permittivity and Born charges with their ground state (14 atoms, 40 k-points, further k-points of its own for the field's response): 54 s on 16 vCPUs (AMD EPYC).", "Together these used 7.1 vCPU-hours."]}}